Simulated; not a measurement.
{"formula": "Ni2SiO4", "space_group": "Fd-3m", "property": "effective masses", "method": {"name": "r²SCAN+U without spin–orbit coupling or phonons, as the bare bands' conductivity masses, averaged over each edge's carriers at 300 K", "program": "The DFT code and BoltzTraP2 26.3.1", "known_error": "We have no test on magnets or on bands as narrow as its electrons', whose masses depend strongly on the functional and the U, and whose real carriers often hop as small polarons."}, "notes": ["The distance to the next band is the least at one k-point, among the states within 0.1 eV of the edge.", "The masses are averaged over magnetic domains.", "The moments are held in their order, which a real crystal may have lost at 300 K. Another order, even of nearly the same energy, can halve or double a heavy mass.", "These masses can depend strongly on the U, and with the same U two codes differed by a quarter in one of our tests. Real carriers in such a crystal may hop as small polarons, which are left out.", "The remaining notes are on the crystal's structure and ground state.", "The measured crystal that matches it was made under high pressure, and may be only metastable at normal pressure.", "In our tests on oxides of divalent Mn or Ni, the gap in r²SCAN with a U was mostly too narrow, by up to 1.8 eV.", "r²SCAN+U can choose the wrong magnetic order, or give one to a crystal that really has none."], "values": {"electron_mass_mₑ": 3.4, "electron_density_of_states_mass_mₑ": 5.0, "effective_density_of_conduction_states_at_300_K_per_cm3": 2.8e+20, "distance_to_the_next_conduction_band_of_its_spin_eV": 0.05, "hole_mass_mₑ": 2.1, "hole_density_of_states_mass_mₑ": 2.4, "effective_density_of_valence_states_at_300_K_per_cm3": 9.4e+19, "distance_to_the_next_valence_band_of_its_spin_eV": 0.2}, "structure": {"origin_choice": 2, "cell": {"a": 8.057}, "sites": [["Ni", "16c", 0, 0, 0], ["Si", "8b", 0.375, 0.375, 0.375], ["O", "32e", 0.2563, 0.2563, 0.2563]], "relaxed_in": "r²SCAN+U (U = 2.4 eV on Ni)", "starting_structure": "a measured one from the Crystallography Open Database"}, "ground_state": {"method": "r²SCAN+U", "program": "dft", "energy_above_hull_meV_per_atom": 0, "magnetic_order": "antiferromagnetic"}, "notes_on_the_results": {"notes": ["The magnetic cell is twice as large as the crystal's primitive cell. That folds the bands, so the next band can be the same one, brought from another wavevector."]}, "run_times": {"this_property": ["r²SCAN+U single point with band energies, 5 runs (28 atoms, 216 k-points, spin-polarised): from 83 s (bands at 30 k-points) to 5.7 min (bands at 320 k-points) on 16 vCPUs, summing to 16 min.", "BoltzTraP2, band interpolation and Boltzmann transport (28 atoms, 24 bands, 250 irreducible k-points): 7 s on 4 vCPUs (AMD EPYC).", "Together these used 4.2 vCPU-hours."]}}